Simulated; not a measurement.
{"formula": "La4SiPS2", "space_group": "P2/m", "property": "optical response and colour of a metal", "method": {"name": "r²SCAN+rVV10", "program": "dft", "known_error": "In our tests on 21 metals, its reflectance near 633 nm missed the measured one by 4 percentage points in the median, but by 19 to 28 in copper, TiN and AuAl₂, and in an earlier test by 38 in VN."}, "notes": ["The spectrum is that of independent particles, without local fields or spin–orbit coupling. The free electrons' damping isn't calculated, but taken as 0.1 eV. The transitions between bands are smeared by 0.1 eV, and their lifetimes, which would smooth peaks and dips, are left out.", "A reflectance is a flat surface's at normal incidence, and the colour is that of its mirror reflection in daylight. They and ε are means over polarisations. The film is free-standing and has that mean ε, and the sunlight is AM1.5G. The sphere is far smaller than the wavelength, and a value for a range is a mean over photon energy. The dip is the lowest clear local minimum from 390 to 750 nm, and its place is only rough.", "r²SCAN+rVV10 misplaces the f levels of La, so the transitions from or to them are unreliable.", "The lowest plasmon is taken as the first energy at which ε₁ rises through zero with an ε₂ under 2, or under 5 if that zero is sharp. The strongest peak of energy loss can lie far higher. Over 8 eV ε₁ often grazes zero, so the plasmon can be many eV wide, and another zero could have counted. Its energy hasn't been tested against measurement."], "values": {"unscreened_plasma_energy_of_free_electrons_eV": 3.3, "polarisation_of_plasmon_and_onset": "none, as they are those of the mean ε", "lowest_plasmon_eV": 11.87, "interband_onset_eV": null, "reflectance_percent": {"450 nm": 30, "550 nm": 26, "633 nm": 26, "650 nm": 27}, "permittivity_at_633_nm": {"ε1": 4.5, "ε2": 5.8}, "dip_in_reflectance": {"wavelength_nm": 600, "reflectance_percent": 26}, "interband_ε2": {"0.5 eV": 2.0, "0.75 eV": 2.1, "1 eV": 4.5, "1.25 eV": 7.6, "1.5 eV": 7.5, "2 eV": 5.5, "3 eV": 7.5, "5 eV": 6.6}, "colour_CIELAB": {"L*": 58, "a*": 2, "b*": -4, "C*": 5}, "sunlight_absorbed_by_an_opaque_piece_percent": 66, "daylight_through_a_10_nm_film_percent": 56, "width_of_hyperbolic_range_eV": 0.0, "absorption_of_a_small_sphere_in_water_um2_per_um3": {"400 to 700 nm": 13, "700 to 1350 nm": 9.4}, "mean_interband_ε2_from_800_to_2500_nm": 4.8}, "structure": {"cell": {"a": 7.355, "b": 4.266, "c": 7.387, "beta": 109.62}, "sites": [["La", "2m", 0.2445, 0, 0.7478], ["La", "2n", 0.2479, 0.5, 0.2505], ["Si", "1a", 0, 0, 0], ["P", "1f", 0, 0.5, 0.5], ["S", "1e", 0.5, 0.5, 0], ["S", "1g", 0.5, 0, 0.5]], "relaxed_in": "r²SCAN+rVV10", "starting_structure": "a calculated one from the Alexandria database"}, "ground_state": {"method": "r²SCAN+rVV10", "program": "dft", "energy_above_hull_meV_per_atom": 24, "magnetic_order": "none"}, "notes_on_the_results": {"notes": ["The mean ε₁ first rises through zero at 0.89 eV, but with an ε₂ of 4.5 that is too damped to count as a plasmon. With such a loss a zero counts only if its width is under a fifth of its energy, and this one's width is 0.25 eV, which depends on the assumed damping. The lowest zero that is sharp, or has little loss, is the plasmon at 11.87 eV.", "Up to 8 eV, the mean ε₂ of the transitions between bands has 5 peaks, of which the lowest in energy and the most prominent are 7.8 at 1.4 eV, 7.5 at 3.0 eV, 7.9 at 6.0 eV and 7.8 at 7.1 eV. It is already over 1 at 0.3 eV, the lowest energy that is looked at, so no onset is given. A clear window, in which it stays under 1 just above the plasmon, is looked for only where the plasmon lies under 5 eV.", "At 633 nm, depending on the polarisation, the reflectance runs from 25 to 28%, a contrast of 2 points by the unrounded values.", "Between 0.5 and 5 eV, a small sphere of it in water absorbs with its most prominent peak at 0.81 eV, where its cross-section for each volume is 21 μm² per μm³ and ε is −3.7 + 3.2i for the polarisation that absorbs most. By 5 eV that cross-section has risen further, to 41. The sphere's plasmon needs ε₁ near −3.5 and a small ε₂.", "From 7.08 eV to 7.43 eV, ε₁ is negative for one polarisation and positive for another, and that is the widest of several such stretches. But to count as hyperbolic it has to be larger in size than ε₂ in both, and no such range is 0.05 eV wide. Within that stretch it comes nearest at 7.16 eV, where ε is −0.77 + 7.8i along c and 0.67 + 7.5i perpendicular to the bc plane."]}, "run_times": {"this_property": ["r²SCAN+rVV10 single point with independent-particle optics (8 atoms, 250 k-points, 142 bands, k·p interpolation between the k-points): 43 s on 16 vCPUs (AMD EPYC)."]}}